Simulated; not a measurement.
{"formula": "Li4Y3USe8", "space_group": "R-3m", "property": "electric field gradients and quadrupole couplings", "method": {"name": "r²SCAN", "program": "dft", "known_error": "In our tests on 74 crystals, none a known magnet or with a U, 83 quadrupole couplings lay typically 10% from the measured ones, but small ones can be far off, and in four salts with nearly degenerate d orbitals Fe's Mössbauer splittings were mostly 1.6 to 3 times too large."}, "notes": ["The gradients are for atoms at rest. Vzz is the tensor's principal value of largest size. A coupling is the size of eQVzz/h, for the isotope's tabulated quadrupole moment Q (Stone, IAEA, INDC(NDS)-0833, 2021). A site's number counts its element's sites in the structure's order.", "Spin–orbit coupling is left out, which can move the gradients at and beside U. In our tests it moved some heavy elements' by next to nothing, and Bi's in Bi₂Se₃ by over half.", "The gradients are those of the magnetic state, whose order, uneven filling of the orbitals or slight distortion can give a site a gradient or an asymmetry that the structure's symmetry forbids. Where it makes a site's atoms differ, the largest is given. An NQR line leaves out the hyperfine field of that order, which would split it.", "The remaining notes are on the crystal's structure and ground state.", "A partly filled 5f shell has several states in r²SCAN, and a calculation can end in one that is up to 0.1 eV per atom above the lowest, with another gap and another ranking of the magnetic orders.", "The ground state's moments on uranium are the spins alone, without the orbital moments that spin–orbit coupling brings. The real moments on uranium, and their order, may be quite different, or they may vanish.", "r²SCAN puts the filled 5f levels of uranium too high and the empty ones too low, so the real gap may be much wider than r²SCAN's.", "The ground state's band edges weren't searched for again with spin–orbit coupling, so its gap with that may be too wide. The ground state's two gaps alone don't show whether spin–orbit coupling has inverted the bands.", "r²SCAN can choose the wrong magnetic order, or give one to a crystal that really has none."], "values": {"sites": {"Li1": {"Vzz_1e21_V_per_m2": 0.01, "asymmetry": 0.02, "Vzz_axis": "along c", "isotope": "7Li", "quadrupole_coupling_size_MHz": 0.0093, "highest_NQR_line_MHz": 0.0046}, "Li2": {"Vzz_1e21_V_per_m2": 0.016, "asymmetry": 0.1, "Vzz_axis": "at 69° to its shortest bond (to Se)", "isotope": "7Li", "quadrupole_coupling_size_MHz": 0.016, "highest_NQR_line_MHz": 0.008}, "Y": {"Vzz_1e21_V_per_m2": 0.71, "asymmetry": 0.45}, "U": {"Vzz_1e21_V_per_m2": null}, "Se1": {"Vzz_1e21_V_per_m2": -0.98, "asymmetry": 0.0}, "Se2": {"Vzz_1e21_V_per_m2": -2.94, "asymmetry": 0.36}}}, "structure": {"cell": {"a": 8.192, "c": 19.524}, "sites": [["Li", "3a", 0, 0, 0], ["Li", "9e", 0.5, 0, 0], ["Y", "9d", 0.5, 0, 0.5], ["U", "3b", 0, 0, 0.5], ["Se", "6c", 0, 0, 0.2504], ["Se", "18h", 0.1633, 0.8367, 0.082]], "relaxed_in": "r²SCAN", "starting_structure": "a calculated one from the Alexandria database"}, "ground_state": {"method": "r²SCAN", "program": "dft", "energy_above_hull_meV_per_atom": 12, "magnetic_order": "antiferromagnetic"}, "notes_on_the_results": {"notes": ["In 10²¹ V/m², Vzz comes out as −1.12 (asymmetry 0.20) at U. That isn't given as a value, since the f shell may be partly filled, and this calculation can't be relied on for which of its orbitals are filled."]}, "run_times": {"this_property": ["r²SCAN single point with electric field gradients (32 atoms, 392 k-points, spin-polarised): 31 min on 16 vCPUs (Intel Xeon)."]}}